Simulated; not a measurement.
{"formula": "Sr3Zn2Al2", "space_group": "Pbcm", "property": "plasma frequency and Fermi velocity", "method": {"name": "r²SCAN", "program": "The DFT code and BoltzTraP2 26.3.1", "known_error": "In our tests on 28 metals, its plasma frequencies missed the measured ones by 13% in the median and were mostly too high, most of all in the magnets Fe and FeSn, at 1.7 and 2.6 times the measured."}, "notes": ["BoltzTraP2 interpolated the bands from 2282 irreducible k-points. The sums over the Fermi surface are at 300 K, without spin–orbit coupling. The plasma frequency is Drude's, unscreened. All electrons are taken to have one mean free path λ, which isn't calculated. Correlations that make electrons heavier are left out."], "values": {"plasma_frequency_eV": 1.21, "rms_fermi_velocity_1e5_m_per_s": 2.32, "resistivity_times_mean_free_path_1e-16_ohm_m2": 86.3, "lowest_plasma_frequency_eV": 0.95, "highest_plasma_frequency_eV": 1.36, "resistivity_times_mean_free_path_along_best_axis_1e-16_ohm_m2": 66.5, "resistivity_times_mean_free_path_along_worst_axis_1e-16_ohm_m2": 137}, "structure": {"cell": {"a": 6.245, "b": 8.701, "c": 14.508}, "sites": [["Sr", "4d", 0.1549, 0.2406, 0.25], ["Sr", "8e", 0.371, 0.6136, 0.6023], ["Zn", "8e", 0.1196, 0.5333, 0.09], ["Al", "4c", 0.1144, 0.25, 0], ["Al", "4d", 0.3231, 0.5913, 0.25]], "relaxed_in": "r²SCAN", "starting_structure": "a calculated one from the Alexandria database"}, "ground_state": {"method": "r²SCAN", "program": "dft", "energy_above_hull_meV_per_atom": 43, "magnetic_order": "none"}, "notes_on_the_results": {"notes": ["The plasma frequency is 1.36 eV along b, 1.28 along c and 0.95 along a, with a root mean square of 1.21. On their own k-mesh, these sums have 0.29 states per eV and atom at the Fermi level.", "The resistivity times λ is 66.5 × 10⁻¹⁶ Ω m² along b, 80.3 along c and 137 along a, with a harmonic mean of 86.3."]}, "run_times": {"this_property": ["r²SCAN single point with band energies, 12 runs (28 atoms, 60 k-points): from 27 s (bands at 144 k-points) to 5.9 min (bands at 1,141 k-points) on 16 vCPUs, summing to 27 min.", "BoltzTraP2, band interpolation and Boltzmann transport, 6 runs (28 atoms, 14 bands): from 2 s (28 irreducible k-points) to 34 s (2,282 irreducible k-points) on 4 vCPUs (AMD EPYC), summing to 50 s.", "Together these used 7.2 vCPU-hours."]}}